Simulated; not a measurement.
{"formula": "Mg8Ni2Ir", "space_group": "C2/m", "property": "orbital make-up of the electronic states", "method": {"name": "r²SCAN, with Löwdin's projections of the states", "program": "our DFT code", "known_error": "In our tests on 61 crystals, our DFT code and VASP agreed within 0.05 eV on a centre and 1 point on a share nine times in ten, but another choice of orbitals often changes a share by 10 to 60% of itself, and typically moves a centre by 0.1 eV, or by 0.3 for an early metal's d and 0.7 for a metal's p."}, "notes": ["Our DFT code projects the states on free atoms' orbitals, made orthogonal by Löwdin's method, and our own script averages over energy, so counts and shares are approximate.", "A shell's centre is the mean energy of the middle 80% of its filled states, over all its element's atoms, and its marks are the means around their 10% and 90% points. Its count includes its share of the bonds, so a formally empty shell has one too.", "Energies are from the Fermi level, and states are counted down to −12 eV. A shell may have gaps between its marks, so its centre is a mean and needn't be a level. Weight in a distant band can pull a mark far out, and the centre too.", "Densities of states are of both spins, and are converged to about 5%, except beside narrow peaks and in dips. Those at the Fermi level are averaged over about 0.1 eV, so beside a steep edge they take in its tail.", "These states are calculated without spin–orbit coupling, which would split Ir 5d."], "caution": "Some of these results are doubtful; see the notes after them.", "values": {"filled_shells": {"Ni 3d": {"electrons_per_atom": 9.2, "centre_eV": -1.52, "lower_mark_eV": -2.2, "upper_mark_eV": -0.9}, "Ir 5d": {"electrons_per_atom": 8.8, "centre_eV": -2.22, "lower_mark_eV": -3.3, "upper_mark_eV": -1.1}}, "states_at_the_fermi_level_per_eV_per_atom": 0.38, "mean_states_per_eV_per_atom_in_ranges_from_the_fermi_level": {"−1.5 to 0 eV": 0.89, "−0.3 to 0 eV": 0.38, "0 to 0.3 eV": 0.39, "0 to 1.5 eV": 0.33}, "shares_at_the_fermi_level_percent": {"Ni 3d": 21, "Ir 5d": 11, "the rest": 68}, "states_at_the_fermi_level_per_eV_per_atom_of_its_element": {"Ni 3d": 0.44, "Ir 5d": 0.46}}, "structure": {"cell": {"a": 14.04, "b": 4.391, "c": 6.684, "beta": 114.44}, "sites": [["Mg", "4i", 0.1182, 0, 0.4465], ["Mg", "4i", 0.1726, 0, 0.9214], ["Mg", "4i", 0.3439, 0, 0.7845], ["Mg", "4i", 0.4652, 0, 0.257], ["Ni", "4i", 0.2936, 0, 0.3436], ["Ir", "2a", 0, 0, 0]], "relaxed_in": "r²SCAN", "starting_structure": "a calculated one from the Alexandria database"}, "ground_state": {"method": "r²SCAN", "program": "our DFT code", "energy_above_hull_meV_per_atom": 78, "magnetic_order": "none"}, "notes_on_the_results": {"notes": ["Within 1.5 eV of the Fermi level the density of states, per eV and atom and averaged over about 0.1 eV, is highest (2.95) at −1.45 eV. It stays above half of that from −1.78 to −1.23 eV, which reaches beyond those 1.5 eV. Within 1.5 eV of the Fermi level it is lowest (0.26) at +1.40 eV.", "The rest of the states lies in shells that aren't named, such as most elements' outer s, or in no orbital, as between the atoms. At the Fermi level it is so large that the named shells are a poor description. Most metals' empty p shells aren't projected on, so their neighbours' counts and shares take in part of that weight."]}, "run_times": {"this_property": ["Our DFT code, r²SCAN single point with density of states (11 atoms, 486 k-points, 2,816-point k-mesh for the density of states): 85 s on 16 vCPUs (Intel Xeon)."]}}